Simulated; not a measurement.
{"formula": "Mn2RuSe4", "space_group": "C2/m", "property": "relaxed structure and formation energy", "method": {"name": "r²SCAN", "program": "dft", "known_error": "On magnetic metals in our tests, it missed measured formation enthalpies by 0.08 eV per atom and volumes by 2% on average. Its competing phases and elements may have used any of our builds. Put on one zero, their energies agreed within 0.13 meV per atom in nine of ten, but about one magnetic run in fifty ended in another state."}, "notes": ["A learned potential took the relaxation's first steps, and DFT finished it. No distortion of lower symmetry was looked for, except any that an order of spins or orbitals brings, so the crystal may be unstable against one.", "The hull is built from a list of measured and predicted phases of these elements, in the same method. Most of those were relaxed by a learned potential and then loosely by DFT, which in a few left the potential's cell as it was.", "In our tests the cohesive energies of 22 transition metals missed by 0.4 eV per atom on average, and a compound carries its elements' errors in proportion.", "The states at the Fermi level are averaged over about 0.1 eV.", "A label such as Se1 counts that element's sites, in the structure's order.", "Our list of phases has no other structure of this formula, so none was compared.", "Without a U, r²SCAN can turn an insulating sulfide or selenide with moments into a metal, as r²SCAN did GaV₄S₈ in our tests, though most such metals had no gap in HSE06 either.", "r²SCAN can give a metal moments that are too large, or that the real one lacks, and can choose the wrong order."], "structure": {"cell": {"a": 12.55, "b": 3.803, "c": 6.444, "beta": 118.27}, "sites": [["Mn", "4i", 0.2653, 0, 0.2909], ["Ru", "2a", 0, 0, 0], ["Se", "4i", 0.109, 0, 0.4404], ["Se", "4i", 0.3715, 0, 0.0236]], "relaxed_in": "r²SCAN", "before_relaxation": {"source": "a calculated one from the Alexandria database", "space_group": "C2/m", "cell": {"a": 12.501, "b": 3.791, "c": 6.405, "beta": 118.36}, "sites": [["Mn", "4i", 0.2611, 0, 0.2893], ["Ru", "2a", 0, 0, 0], ["Se", "4i", 0.1096, 0, 0.4472], ["Se", "4i", 0.3693, 0, 0.0239]]}}, "values": {"formation_energy_eV_per_atom": -0.627, "energy_above_hull_meV_per_atom": 135, "cohesive_energy_eV_per_atom": 3.89, "band_gap_eV": 0.0, "states_at_fermi_level_per_eV_per_atom": 0.33, "unenhanced_sommerfeld_coefficient_mJ_per_K2_per_mol_of_atoms": 0.77, "density_g_per_cm3": 6.46, "volume_Å3_per_atom": 19.35, "magnetic_order": "ferromagnetic", "kind_of_order_is_decided_in_this_method": true, "net_moment_μB_per_formula_unit": 8.01, "dimensions_of_bonding": 3, "is_polar": false, "nearest_neighbours_Å": {"Ru–Se": 2.5, "Mn–Se": 2.55}, "neighbours": {"Mn": "6 Se at 2.55 to 2.72 Å and 1 Ru at 2.95 Å [MnSe₆ octahedron, angles 81 to 96°]", "Ru": "6 Se (2 at 2.50 and 4 at 2.54 Å) and 2 Mn at 2.95 Å [RuSe₆ octahedron, angles 83 to 97°]", "Se1": "1 Ru at 2.50 Å and 3 Mn (2 at 2.55 and 1 at 2.56 Å)", "Se2": "2 Ru at 2.54 Å and 3 Mn (1 at 2.63 and 2 at 2.72 Å)"}, "shortest_distances_of_other_pairs_Å": {"Mn–Mn": 3.46, "Ru–Ru": 3.8}, "lowest_mixture_of_other_formulas": [{"formula": "MnSe", "space_group": "F-43m", "share_of_atoms": 0.571, "formation_energy_eV_per_atom": -0.94, "structure_is_from": "the Materials Project"}, {"formula": "RuSe2", "space_group": "Pa-3", "share_of_atoms": 0.429, "formation_energy_eV_per_atom": -0.524, "structure_is_from": "the Materials Project"}], "energy_above_that_mixture_meV_per_atom": 135}, "notes_on_the_results": {"notes": ["Through its 6 Se, Mn shares a face with 1 Ru, edges with 6 Mn, and corners with 6 Ru. Through its 6 Se, Ru shares faces with 2 Mn, edges with 2 Ru, and corners with 12 Mn.", "The formation energy is relative to antiferromagnetic δ-Mn (lower in r²SCAN than its usual form), hcp Ru and trigonal Se.", "The MnSe in the mixture lies 40 meV per atom below its usual form, which is in space group Fm-3m (COD 1541251)."]}, "run_times": {"relaxation_and_ground_state": ["The learned potential PET-OMat, first guess at the structure, which DFT may not use (7 atoms): 7 s on 4 vCPUs (Intel Xeon).", "r²SCAN single point, 6 runs (7 atoms, spin-polarised): from 11 s (72 k-points) to 25 s (240 k-points, light settings) on 4 vCPUs (AMD EPYC), summing to 2.0 min.", "r²SCAN single point, 13 runs (spin-polarised): from 7 s (14 atoms, 135 k-points, light settings) to 48 s (14 atoms, 384 k-points) on 16 vCPUs (AMD EPYC), summing to 4.0 min.", "r²SCAN relaxation, 4 runs (spin-polarised): from 22 s (7 atoms, 288 k-points, 6 steps) to 71 s (14 atoms, 150 k-points, 7 steps) on 16 vCPUs (AMD EPYC), summing to 2.8 min.", "r²SCAN single point with band energies, 2 runs (7 atoms, 784 k-points, spin-polarised): 20 s (bands at 13 k-points) and 35 s (bands at 432 k-points) on 16 vCPUs (AMD EPYC).", "Together these used 2.2 vCPU-hours."]}}